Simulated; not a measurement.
{"formula": "FeSb", "space_group": "Pmma", "property": "plasma frequency and Fermi velocity", "method": {"name": "r²SCAN+rVV10", "program": "The DFT code and BoltzTraP2 26.3.1", "known_error": "In our tests on 28 metals, its plasma frequencies missed the measured ones by 13% in the median and were mostly too high, most of all in the magnets Fe and FeSn, at 1.7 and 2.6 times the measured."}, "notes": ["BoltzTraP2 interpolated the bands from 1488 irreducible k-points. The sums over the Fermi surface are at 300 K, without spin–orbit coupling. The plasma frequency is Drude's, unscreened. All electrons are taken to have one mean free path λ, which isn't calculated. Correlations that make electrons heavier are left out.", "These are the figures of the magnetic order that is given, and can change much with that order.", "The remaining notes are on the crystal's structure and ground state.", "r²SCAN puts the magnetic metals Cr, Fe and Co too low in energy beside many of their compounds, so one that has been made can seem unstable, most of all where that element is among its competing phases.", "r²SCAN+rVV10 can give a metal moments that are too large, or that the real one lacks, and can choose the wrong order."], "caution": "The crystal's structure or ground state is in some doubt; see the notes after the results.", "values": {"plasma_frequency_eV": 4.18, "rms_fermi_velocity_1e5_m_per_s": 5.33, "resistivity_times_mean_free_path_1e-16_ohm_m2": 16.8, "lowest_plasma_frequency_eV": 3.43, "highest_plasma_frequency_eV": 4.62, "resistivity_times_mean_free_path_along_best_axis_1e-16_ohm_m2": 13.6, "resistivity_times_mean_free_path_along_worst_axis_1e-16_ohm_m2": 25.7, "spin_polarisation_of_current_percent": 46}, "structure": {"cell": {"a": 5.145, "b": 4.124, "c": 7.403}, "sites": [["Fe", "2a", 0, 0, 0], ["Fe", "2f", 0.25, 0.5, 0.0988], ["Sb", "2e", 0.25, 0, 0.3302], ["Sb", "2f", 0.25, 0.5, 0.7567]], "relaxed_in": "r²SCAN+rVV10", "starting_structure": "a calculated one from the Open Quantum Materials Database"}, "ground_state": {"method": "r²SCAN+rVV10", "program": "dft", "energy_above_hull_meV_per_atom": 95, "magnetic_order": "ferromagnetic", "kind_of_order_is_decided_in_this_method": false}, "notes_on_the_results": {"notes": ["The plasma frequency is 4.62 eV along a, 4.39 along b and 3.43 along c, with a root mean square of 4.18.", "The resistivity times λ is 13.6 × 10⁻¹⁶ Ω m² along a, 15.3 along b and 25.7 along c, with a harmonic mean of 16.8.", "The mean plasma frequency is 3.57 eV for the majority spin and 2.17 eV for the minority spin, which add in squares. In these sums the two spins have 0.20 and 0.27 states per eV and atom, with root-mean-square velocities of 6.98 and 3.65 × 10⁵ m/s. With one relaxation time, the current's spin polarisation is 46%, in favour of the majority spin.", "The remaining notes are on the crystal's structure and ground state.", "Another structure of this formula, one from the Materials Project in space group P6_3/mmc, lies 20 meV per atom below the crystal.", "The magnetic order is undecided, since the lowest states are too close to rank with confidence."]}, "run_times": {"this_property": ["r²SCAN+rVV10 single point with band energies, 9 runs (8 atoms, 600 k-points, spin-polarised): from 9 s (bands at 90 k-points) to 51 s (bands at 555 k-points) on 16 vCPUs, summing to 4.4 min.", "BoltzTraP2, band interpolation and Boltzmann transport, 4 runs (8 atoms): from 10 s (13 bands, 90 irreducible k-points) to 22 s (15 bands, 1,488 irreducible k-points) on 4 vCPUs (Intel Xeon), summing to 58 s.", "Together these used 75 vCPU-minutes."]}}